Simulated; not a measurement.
{"formula": "Tl3YBi2S6", "space_group": "C2/m", "property": "effective masses", "method": {"name": "r²SCAN+rVV10 without spin–orbit coupling or phonons, as the bare bands' conductivity masses, averaged over each edge's carriers at 300 K", "program": "The DFT code and BoltzTraP2 26.3.1", "known_error": "Without spin–orbit coupling, masses in compounds of Tl, Pb, Bi, Po or At can be far off, and in our tests on two lead chalcogenides were about four times the measured ones or more."}, "notes": ["A carrier's mass is the harmonic mean over directions.", "The distance to the next band is the least at one k-point, among the states within 0.1 eV of the edge.", "Spin–orbit coupling on its heavy atoms can change the masses markedly.", "Coordinates of k are in the reciprocal axes of the conventional cell.", "The remaining notes are on the crystal's structure and ground state.", "Without spin–orbit coupling, the gap in r²SCAN+rVV10 of a compound of Pb, Bi or Po can be far wider than the real one, as it is in PbTe and Bi₂Te₃.", "With spin–orbit coupling a gap in r²SCAN+rVV10 is usually too narrow, so it needn't be nearer the real one than the gap without."], "structure": {"cell": {"a": 7.045, "b": 12.206, "c": 7.747, "beta": 107.63}, "sites": [["Tl", "2a", 0, 0, 0], ["Tl", "4g", 0, 0.3327, 0], ["Y", "2d", 0, 0.5, 0.5], ["Bi", "4h", 0, 0.1665, 0.5], ["S", "4i", 0.2437, 0, 0.7078], ["S", "8j", 0.2315, 0.3372, 0.7071]], "relaxed_in": "r²SCAN+rVV10", "starting_structure": "a calculated one from the Alexandria database"}, "values": {"electron_mass_mₑ": 0.28, "electron_masses_by_direction_mₑ": {"at 8° from [10−1]": 0.2, "across that direction": 0.35}, "electron_density_of_states_mass_mₑ": 0.38, "effective_density_of_conduction_states_at_300_K_per_cm3": 6e+18, "conduction_bottom_at": "zone-boundary point k = (0, 1, 0)", "distance_to_the_next_conduction_band_eV": 0.95, "hole_mass_mₑ": 0.88, "hole_masses_by_direction_mₑ": {"at 7° from c": 0.66, "at 7° from the normal to the bc plane": 1.0, "along b": 1.1}, "hole_density_of_states_mass_mₑ": 0.93, "effective_density_of_valence_states_at_300_K_per_cm3": 2.3e+19, "valence_top_at": "zone-boundary point k = (0, 0, 0.5)", "distance_to_the_next_valence_band_eV": 0.64}, "ground_state": {"method": "r²SCAN+rVV10", "program": "dft", "energy_above_hull_meV_per_atom": 0, "magnetic_order": "none"}, "run_times": {"this_property": ["r²SCAN+rVV10 single point with band energies, 6 runs (12 atoms, 30 k-points): from 7 s (bands at 55 k-points) to 17 s (bands at 263 k-points) on 16 vCPUs, summing to 80 s.", "BoltzTraP2, band interpolation and Boltzmann transport (12 atoms, 2 bands, 719 irreducible k-points): 26 s on 4 vCPUs (AMD EPYC).", "Together these used 23 vCPU-minutes."]}}